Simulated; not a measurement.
{"formula": "Y2VO4(AsO4)", "space_group": "I-4m2", "property": "band gap", "method": {"name": "HSE06, without phonons or spin–orbit coupling, but for the values that name the coupling", "program": "dft"}, "structure": {"cell": {"a": 7.099, "c": 6.291}, "sites": [["Y", "2a", 0, 0, 0], ["Y", "2c", 0, 0.5, 0.25], ["V", "2b", 0, 0, 0.5], ["As", "2d", 0, 0.5, 0.75], ["O", "8i", 0.1837, 0, 0.6747], ["O", "8i", 0.3187, 0, 0.0765]], "relaxed_in": "r²SCAN", "starting_structure": "a calculated one, made by putting other elements into a structure from the Materials Project or the Crystallography Open Database and relaxing it with the learned potential PET-OMat"}, "values": {"band_gap_eV": 5.06, "gap_type": "direct", "valence_top_at": "Γ", "conduction_bottom_at": "Γ", "least_direct_gap_eV": 5.06, "band_gap_with_spin_orbit_eV": 5.06}, "ground_state": {"method": "r²SCAN", "program": "dft", "energy_above_hull_meV_per_atom": 0, "band_gap_eV": 3.84, "magnetic_order": "none"}, "notes_on_the_results": {"notes": ["Spin–orbit coupling doesn't change the gap in r²SCAN on this structure, and so is taken not to change HSE06's."], "on_the_method": {"known_error": "In our tests on 35 oxides of early transition metals to which it gave over 4 eV, HSE06's gap was always wider than the measured one, mostly an edge of absorption, by 1.0 eV on average."}}, "run_times": {"this_property": ["HSE06 single point with band energies (12 atoms, 32 k-points, bands at 1 k-point): 18 s on 16 vCPUs (AMD EPYC).", "r²SCAN+SOC single point with band energies (12 atoms, 4×4×4 k-mesh, with a search for the band edges over many further k-points): 17 s on 16 vCPUs (AMD EPYC).", "Together these used 9.3 vCPU-minutes.", "Of these, the runs added for a study of the band edges with spin–orbit coupling (methods run: r²SCAN+SOC) used 4.5 vCPU-minutes.", "A calculation may also rest on runs that weren't added for it."]}}